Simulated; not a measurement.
{"formula": "Sc2BrCl2", "space_group": "C2/m", "property": "spin–orbit splittings at the band edges", "method": {"name": "r²SCAN with spin–orbit coupling", "program": "dft", "known_error": "In our tests on 11 semiconductors with no atom heavier than tellurium, r²SCAN's split-off energies were typically 5% under the measured ones (in Carrier and Wei, arXiv:cond-mat/0403409), while its gaps are usually too narrow, and its spin splittings have had only one test against measurement (Sakano et al., arXiv:1205.3005)."}, "notes": ["The bands, and so the gap, were made self-consistent with spin–orbit coupling, with no atom moved.", "The crystal has an inversion, which with time reversal keeps every level twofold, so no band's spins are split.", "Coordinates of k are in the reciprocal axes of the conventional cell."], "caution": "The crystal's structure or ground state is in some doubt; see the notes after the results.", "structure": {"cell": {"a": 15.874, "b": 3.559, "c": 9.425, "beta": 109.2}, "sites": [["Sc", "4i", 0.0853, 0, 0.2562], ["Sc", "4i", 0.4164, 0, 0.039], ["Br", "4i", 0.0801, 0, 0.7367], ["Cl", "4i", 0.198, 0, 0.1211], ["Cl", "4i", 0.3537, 0, 0.5512]], "relaxed_in": "r²SCAN+rVV10", "starting_structure": "a calculated one from the Open Quantum Materials Database"}, "values": {"r²SCAN_gap_without_the_coupling_eV": 0.69, "r²SCAN_gap_with_the_coupling_eV": 0.69, "valence_top_at": "Γ", "conduction_bottom_at": "near k = (0, 0.44, 0.49)", "valence_spin_splitting_meV": 0, "valence_spin_splitting_coefficient_α_eV_Å": 0, "conduction_spin_splitting_meV": 0, "conduction_spin_splitting_coefficient_α_eV_Å": 0}, "ground_state": {"method": "r²SCAN+rVV10", "program": "dft", "energy_above_hull_meV_per_atom": 14, "magnetic_order": "none"}, "notes_on_the_results": {"notes": ["Without the coupling, neither edge is a threefold level that lies clear of the other bands, so no split-off energy is given.", "The remaining notes are on the crystal's structure and ground state.", "The crystal lies 14 meV per atom above another structure of this formula, one from OQMD in space group C2/m too but with its atoms arranged differently.", "At its size, the gap in r²SCAN+rVV10 is typically 20 to 40% too narrow, by our tests, and can be under half the real one."]}, "run_times": {"this_property": ["r²SCAN single point, 2 runs (10 atoms): 11 s (60 k-points) and 14 s (180 k-points) on 4 vCPUs (Intel Xeon).", "r²SCAN single point with band energies (10 atoms, 108 k-points, bands at 139 k-points): 5 s on 16 vCPUs (AMD EPYC).", "r²SCAN single point with band energies, 2 runs (10 atoms, 108 k-points): 20 s (bands at 15 k-points) and 24 s (bands at 34 k-points) on 4 vCPUs (Intel Xeon).", "r²SCAN+SOC single point with band energies (10 atoms, 60 k-points, with a search for the band edges over many further k-points): 18 s on 16 vCPUs (Intel Xeon).", "Together these used 11 vCPU-minutes."]}}